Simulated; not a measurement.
{"formula": "C4H14Br4N2Pb", "space_group": "P-1", "property": "band gap", "method": {"name": "HSE06, without phonons or spin–orbit coupling, but for the values that name the coupling", "program": "dft", "known_error": "In our tests on ten halides of Tl or Pb, HSE06 without spin–orbit coupling missed the measured gap by 0.3 eV on average, either way."}, "notes": ["The change that spin–orbit coupling makes to the gap is from HSE06 made self-consistent with it.", "If this is a halide perovskite, its gap with the coupling is far too narrow: in our tests by 0.5 eV with germanium, and in static cubic cells by 1.1 to 2.1 with tin and 1.5 with lead."], "structure": {"cell": {"a": 7.983, "b": 8.365, "c": 10.508, "alpha": 78.48, "beta": 70.29, "gamma": 89.08}, "sites": [["N", "2i", 0.0865, 0.4929, 0.7442], ["N", "2i", 0.3509, 0.9966, 0.2641], ["H", "2i", 0.0285, 0.4693, 0.2754], ["H", "2i", 0.0743, 0.3673, 0.7712], ["H", "2i", 0.0918, 0.5397, 0.8263], ["H", "2i", 0.1325, 0.734, 0.5108], ["H", "2i", 0.2127, 0.8001, 0.6296], ["H", "2i", 0.2217, 0.947, 0.2948], ["H", "2i", 0.2583, 0.4647, 0.551], ["H", "2i", 0.3443, 0.1209, 0.2342], ["H", "2i", 0.3631, 0.5318, 0.6574], ["H", "2i", 0.3624, 0.034, 0.4509], ["H", "2i", 0.4268, 0.9515, 0.1797], ["H", "2i", 0.4495, 0.7097, 0.3589], ["H", "2i", 0.4291, -0.0092, 0.6744], ["H", "2i", 0.4734, 0.2394, 0.5163], ["Pb", "1a", 0, 0, 0], ["Pb", "1e", 0.5, 0.5, 0], ["C", "2i", 0.2419, 0.7231, 0.5525], ["C", "2i", 0.2495, 0.5471, 0.6211], ["C", "2i", 0.4202, 0.7817, 0.4395], ["C", "2i", 0.4324, 0.9623, 0.3748], ["Br", "2i", 0.0635, 0.1137, 0.6966], ["Br", "2i", 0.2138, 0.7077, 0.9406], ["Br", "2i", 0.2925, 0.3885, 0.3002], ["Br", "2i", 0.3343, 0.206, 0.9478]], "relaxed_in": "r²SCAN+rVV10", "starting_structure": "a measured one from the Crystallography Open Database"}, "values": {"band_gap_eV": 3.25, "gap_type": "direct", "valence_top_at": "Γ", "conduction_bottom_at": "Γ", "least_direct_gap_eV": 3.25, "band_gap_with_spin_orbit_eV": 2.43, "least_direct_gap_with_spin_orbit_eV": 2.43}, "ground_state": {"method": "r²SCAN+rVV10", "program": "dft", "energy_above_hull_meV_per_atom": 49, "band_gap_eV": 2.88, "band_gap_with_spin_orbit_eV": 2.08, "magnetic_order": "none"}, "run_times": {"this_property": ["HSE06 single point with band energies (50 atoms, 18 k-points, bands at 2 k-points): 55 s on 32 vCPUs (AMD EPYC).", "HSE06 single point (50 atoms, 8 k-points): 20 s on 32 vCPUs (AMD EPYC).", "HSE06+SOC single point (50 atoms, 8 k-points): 1.7 min on 32 vCPUs (AMD EPYC).", "Together these used 95 vCPU-minutes."]}}